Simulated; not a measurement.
{"formula": "HfTi2PtN", "space_group": "P4/mmm", "property": "optical response and colour of a metal", "method": {"name": "r²SCAN", "program": "dft", "known_error": "In our tests on 21 metals, its reflectance near 633 nm missed the measured one by 4 percentage points in the median, but by 19 to 28 in copper, TiN and AuAl₂, and in an earlier test by 38 in VN."}, "notes": ["The spectrum is that of independent particles, without local fields or spin–orbit coupling. The free electrons' damping isn't calculated, but taken as 0.1 eV. The transitions between bands are smeared by 0.1 eV, and their lifetimes, which would smooth peaks and dips, are left out.", "A reflectance is a flat surface's at normal incidence, and the colour is that of its mirror reflection in daylight. They and ε are means over polarisations. The film is free-standing and has that mean ε, and the sunlight is AM1.5G. The sphere is far smaller than the wavelength, and a value for a range is a mean over photon energy.", "The lowest plasmon is taken as the first energy at which ε₁ rises through zero with an ε₂ under 2, or under 5 if that zero is sharp. The strongest peak of energy loss can lie far higher. Over 8 eV ε₁ often grazes zero, so the plasmon can be many eV wide, and another zero could have counted. Its energy hasn't been tested against measurement."], "values": {"unscreened_plasma_energy_of_free_electrons_eV": 3.45, "least_unscreened_plasma_energy_over_polarisations_eV": 3.28, "polarisation_of_plasmon_and_onset": "none, as they are those of the mean ε", "lowest_plasmon_eV": 11.07, "interband_onset_eV": null, "reflectance_percent": {"450 nm": 47, "550 nm": 48, "633 nm": 50, "650 nm": 51}, "permittivity_at_633_nm": {"ε1": 1.5, "ε2": 18}, "interband_ε2": {"0.5 eV": 30, "0.75 eV": 27, "1 eV": 31, "1.25 eV": 29, "1.5 eV": 24, "2 eV": 17, "3 eV": 13, "5 eV": 11}, "colour_CIELAB": {"L*": 75, "a*": -1, "b*": 1, "C*": 1}, "sunlight_absorbed_by_an_opaque_piece_percent": 47, "daylight_through_a_10_nm_film_percent": 26, "width_of_hyperbolic_range_eV": 0.0, "absorption_of_a_small_sphere_in_water_um2_per_um3": {"400 to 700 nm": 15, "700 to 1350 nm": 4.8}, "mean_interband_ε2_from_800_to_2500_nm": 28}, "structure": {"cell": {"a": 4.094, "c": 4.354}, "sites": [["Hf", "1a", 0, 0, 0], ["Ti", "2e", 0, 0.5, 0.5], ["Pt", "1c", 0.5, 0.5, 0], ["N", "1b", 0, 0, 0.5]], "relaxed_in": "r²SCAN", "starting_structure": "a calculated one from the Alexandria database"}, "ground_state": {"method": "r²SCAN", "program": "dft", "energy_above_hull_meV_per_atom": 55, "magnetic_order": "none"}, "notes_on_the_results": {"notes": ["The free electrons' plasma energy is 3.45 eV (3.5 across c and 3.3 along c). The mean ε₁ first rises through zero at 0.62 eV, but with an ε₂ of 32 that is too damped to count as a plasmon. The lowest zero that is sharp, or has little loss, is the plasmon at 11.07 eV.", "Up to 8 eV, the mean ε₂ of the transitions between bands has local peaks of 31 at 1.0 eV and 13 at 4.2 eV. It is already over 1 at 0.3 eV, the lowest energy that is looked at, so no onset is given. A clear window, in which it stays under 1 just above the plasmon, is looked for only where the plasmon lies under 5 eV.", "At 633 nm, by axis, ε is 2.5 + 15i across c and −0.64 + 24i along c. Depending on the polarisation, it reflects 46% across c and 57% along c, a contrast of 11 points.", "Between 0.5 and 5 eV, a small sphere of it in water absorbs with its most prominent peak at 3.22 eV, where its cross-section for each volume is 28 μm² per μm³ and ε is 0.64 + 7.9i for the polarisation that absorbs most. By 5 eV that cross-section has risen further, to 45. The sphere's plasmon needs ε₁ near −3.5 and a small ε₂.", "From 5.62 eV to 6.28 eV, ε₁ is negative for one polarisation and positive for another, and that is the widest of several such stretches. But to count as hyperbolic it has to be larger in size than ε₂ in both, and no such range is 0.05 eV wide. Within that stretch it comes nearest at 5.67 eV, where ε is −0.46 + 8.1i across c and 0.44 + 6.8i along c."]}, "run_times": {"this_property": ["r²SCAN single point with independent-particle optics (5 atoms, 810 k-points, 405-point k-mesh for the optics, 81 bands, k·p interpolation between the k-points): 39 s on 4 vCPUs (AMD EPYC)."]}}